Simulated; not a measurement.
{"formula": "ZnTiO3", "space_group": "R-3", "property": "point defect", "of": {"defect": "interstitial Zn"}, "method": {"name": "HSE06 supercell at one k-point, with the atoms relaxed from where r²SCAN left them after a search in PBEsol, and corrected for its size, with r²SCAN's changes of energy in a larger supercell of 190 atoms", "program": "VASP 6.6.1, with our DFT code for the band gap and the permittivities, and pydefect 0.10.1 for the correction", "known_error": "This sort of defect wasn't checked systematically, but donors' levels deeper than 0.1 eV were 0.3 eV from measured ones on average, and anion vacancies' 0.5 eV; those tests had no larger supercell and no relaxation in the hybrid."}, "notes": ["Charges from +2 to 0 were calculated, in a supercell of 80 atoms whose images lie 10.1 Å apart. There, at one mean-value k-point, away from Γ, VASP relaxed 13 defect structures with PBEsol, and then, with r²SCAN, the best at each charge that the defect held. A relaxation stops, often at its first step in the second functional, once it is predicted to gain under 4 meV more in the first or 8 meV in the second, and that gain is counted. One that runs out of steps may have up to 50 meV left. The size correction (after Kumagai and Oba) uses a static permittivity of 20 to 26 by axis.", "Each charge's spin was chosen at a k-point that splits degenerate levels, and in PBEsol unless another came close there, so a higher one may be the true one. Only its likeliest places were calculated, so a lower one may have been missed. Only the nearest neighbours are listed, so longer bonds may be left out.", "The remaining notes are on the crystal's structure and ground state.", "In a wide-gap oxide of Ti, V, Nb, Ta, Mo or W, the gap in r²SCAN is typically 0 to 15% below the measured edge of absorption, by our tests."], "caution": "Some of these results are doubtful; see the notes after them.", "structure": {"cell": {"a": 5.071, "c": 13.874}, "sites": [["Zn", "6c", 0, 0, 0.1395], ["Ti", "6c", 0, 0, 0.3542], ["O", "18f", 0.0163, 0.3702, 0.9209]], "relaxed_in": "r²SCAN", "starting_structure": "a calculated one from the Materials Project"}, "values": {"host_band_gap_eV": 4.88, "stable_charges": [2, 1, 0], "further_charges_may_be_stable": true, "transition_levels": [{"charges": "+2/+1", "above_valence_band_eV": 3.85, "below_conduction_band_eV": 1.02}, {"charges": "+1/0", "above_valence_band_eV": 4.0, "below_conduction_band_eV": 0.88}], "capture_of_a_carrier": {"charge_before": 1, "captures": "hole", "zero_phonon_line_eV": 3.85, "relaxation_energy_eV": 0.87, "mean_phonon_energy_meV": 78, "huang_rhys_factor": 11.2, "classical_barrier_to_nonradiative_capture_eV": 2.58, "emission_peak_if_radiative_eV": 2.99, "emission_width_at_300_K_eV": 0.64}}, "ground_state": {"method": "r²SCAN", "program": "our DFT code", "energy_above_hull_meV_per_atom": 9, "magnetic_order": "none"}, "notes_on_the_results": {"notes": ["VASP then relaxed the perfect cell and three of the defect's structures in HSE06, on the same lattice. The perfect cell's atoms moved by up to 0.02 Å, which gained 0.14 eV, and the defect's structures were given the same moves beforehand. The valence-band top is the perfect cell's highest level, moved by r²SCAN's step from its k-point to the true top. The gap of 4.88 eV is HSE06's by our DFT code on r²SCAN's structure, plus the 0.11 eV by which relaxing widened it at the cell's k-point.", "With r²SCAN, VASP also relaxed the states that are stable or nearly so in a larger supercell, of 190 atoms whose images lie 13.6 Å apart, and corrected them likewise. That changed their energies by +0.05 eV at +2, +0.05 eV at +1 and +0.12 eV at 0. HSE06 wasn't run in that cell, and its energies at those charges are given the same changes.", "As the Fermi level rises through the gap, the defect's charge goes from +2 to +1, then 0. (+2/+1) lies 3.85 eV above the valence-band top and 1.02 eV below the conduction-band bottom. (+1/0) lies 4.00 eV above the valence-band top and 0.88 eV below the conduction-band bottom. No negative state was found to be stable in the gap.", "Counting from the valence-band top, the study from r²SCAN's energies, in HSE06's gap of 4.77 eV on r²SCAN's structure, has (+2/0) at 3.89 eV.", "At a charge of +2, it has 6 O at 2.06 Å and 2 Ti at 2.50 Å. At a charge of +1, with one unpaired electron and 81% of the atoms' spin on one Ti, it has 6 O at 2.07 Å and 2 Ti at 2.47 to 2.52 Å. At a charge of 0, with two unpaired electrons and 72% of the atoms' spin on two Ti, it has 6 O at 2.07 Å and 2 Ti at 2.49 Å.", "The defect's own relaxation in HSE06 gained 0.01 eV at +2, 0.36 eV at +1 and 0.09 eV at 0.", "At a charge of +1 the defect can capture a hole from the valence-band top, which frees 3.85 eV. The atoms then move, by 1.3 amu^½ Å in mass-weighted distance, and give 0.87 eV to phonons, so the emission peaks at 2.99 eV. Of that relaxation, 0.30 eV is the correction for the cell's size, mostly for the ions' polarisation beyond it. The motion and its forces are only those within the cell. By the forces that set off that motion, the phonons' mean energy is 78 meV, and so the Huang–Rhys factor is 11. That makes the band 0.61 eV wide at half its height in the cold, and 0.64 eV at 300 K. The two states' parabolas cross 2.6 eV up, which is the classical barrier to capture without light. Any error in HSE06's gap passes into these energies. Stiff modes rule the phonons' mean energy, so the Huang–Rhys factor is a lower bound. In our one test, HSE06 put the emission of C in GaN 0.6 eV too low.", "No run was made at a negative charge, since the search stops where PBEsol shows no level of the defect's own for more electrons, so such a state isn't ruled out.", "The charge +1 is stable by only 0.07 eV, which is within this method's error, so it may not be stable at all. In such a compound of Ti, HSE06's gap may be too wide as well as too narrow, and the levels' depths err with it.", "The remaining notes are on the crystal's structure and ground state.", "Only estimates put some other structures of this formula higher, so one may still be lower. They rest partly on a stored DFT result in our DFT code's r²SCAN, and partly on structures that a learned potential relaxed, and DFT didn't."]}, "run_times": {"this_property": ["Our DFT code, r²SCAN single point (10 atoms, 98 k-points): 4 s on 4 vCPUs (AMD EPYC 9R14).", "Our DFT code, HSE06 single point with band energies (10 atoms, 4×4×4 k-mesh, bands at 4 k-points): 33 s on 16 vCPUs (AMD EPYC).", "Our DFT code, r²SCAN single point with band energies (10 atoms, 6×6×6 k-mesh, bands at 4 k-points): 7 s on 4 vCPUs (AMD EPYC).", "Our DFT code, r²SCAN DFPT Γ-point phonons, permittivity and Born charges with their ground state (10 atoms, 98 k-points, further k-points of its own for the field's response): 13 s on 16 vCPUs (AMD EPYC).", "pydefect, finite-size charge corrections, 15 runs: 2 to 3 s each on 4 vCPUs, summing to 41 s.", "Its runs, timed or not, include those on the perfect crystal, and the semilocal search for the defect's structures."]}}